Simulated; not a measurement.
{"property": "hyperfine couplings of a paramagnetic defect, as ESR and ENDOR would see them", "host": "β-Si₃N₄", "formula": "Si3N4", "defect": "an interstitial Si", "symbol": "Si_i", "charge": -1, "spin_S": "1/2", "method": "Every coupling is calculated by DFT, and not measured, in the plane-wave PAW program VASP 6.6.1 (a patched build), with the tensors as in Szász, Hornos, Marsman and Gali (Phys. Rev. B 88, 075202). Each is under its method's name: the screened hybrid HSE06; DD-PBE0, an unscreened hybrid with a share of 1/ε∞ = 0.248 of exact exchange (with ε∞ from r²SCAN in our DFT code); the meta-GGA r²SCAN; or the GGA PBEsol. With less exact exchange a trapped carrier tends to spread further. The cell has 168 sites, on r²SCAN's lattice from our DFT code, with the Γ point alone, a cutoff of 400 eV and the PAW files N and Si_GW. The starting structure and the spin came from an earlier search over sites, shapes and spins, in r²SCAN and HSE06 in our DFT code. HSE06 relaxed it at that spin, aiming at forces under 0.05 eV/Å. Each method was then made self-consistent at that one structure and spin, from HSE06's orbitals. The contact term includes VASP's perturbative term for the core's polarisation at N, which VASP finds with a GGA's potential in every method. It leaves out the frozen core's polarisation at Si. The calculation is scalar-relativistic, with no spin–orbit coupling, and so has no g shift and no orbital term. It has no vibrations either. Nuclear spins, moments and abundances are from EasySpin's table, after Stone (IAEA INDC(NDS)-0658 and 0650).", "lab_check": "For nuclei other than transition-metal guests' own, the method passed its check against 73 measured couplings of 45 centres: HSE06's median error in a coupling's size was 7%, with 65 within 30%. DD-PBE0's was 7%, r²SCAN's 10% and PBEsol's 19%. HSE06's median error in 16 measured quadrupole couplings' sizes was 8%, and 58 of 71 centres had the point group of their source's model. Signs weren't checked, and many of the measured values were read from abstracts or from others' tables. Another 8 measured centres have no finished calculation.", "known_error": "In tests in HSE06 on a few centres, the largest coupling of the atom with the most spin changed by up to 7% in a cell twice as large (5 centres, in SiC, AlN, Si₃N₄ and HfO₂), by up to 3% with a higher cutoff and finer grids (9 centres), and by under 1% when relaxed further (10). In the first two of those tests, weaker couplings changed by up to 11% and 6%. All of those were at the Γ point. For five more centres in smaller cells of InGaZnO₄, In₂O₃ and ZnO, three of them at a mean-value point, the higher cutoff and finer grids changed none by over 4%. In narrower gaps the spin reaches further, and the errors are larger: for Se⁺ in Si, in PBEsol, 512 sites on a mesh changed the nearest Si's coupling by about 20%, and a weaker one by over a factor of two. Each PAW file was tested on a few small radicals or free ions, against all-electron X2C in PySCF in the same functional, with the coupling's operator by our own code. Each isotope below has VASP's error in a for the worst test with s-like spin, and for the worst with pure p or d spin, whose a comes from polarisation alone, where there was such a test. Those errors are percentages of the all-electron HSE06 value, and a positive one lies on the side away from zero. With p or d spin, much of r²SCAN's and PBEsol's difference from HSE06 in a is this error in the core's treatment, so b and the atoms' spins compare the functionals more fairly. The field gradients weren't tested in that way. Quadrupole couplings of B, Zn, Ga, Ge and In may be somewhat off. Searching 47 defects again, with three times the random moves, found a state that was over 0.1 eV lower at 5 of their 154 stable charges (3%), all in oxides.", "definitions": "Couplings are for H = S·A·I, with the state's whole spin S, and include the sign of the isotope's magnetic moment. The isotropic part a is the contact term. The axial part b is half of the dipolar principal value of largest size, so an axial tensor has a + 2b along its axis and a − b across it. At g = 2, 28.0 MHz splits a line by 1 mT. Vzz is the electric field gradient's principal value of largest size, and η is |Vxx − Vyy|/|Vzz|. In the methods other than HSE06, b and Vzz are from the principal values whose axes lie nearest to HSE06's. An atom's spin is the net spin, in electrons, of all the space that is nearer to it than to any other atom, so a vacancy's is shared among its neighbours. The parts by angular momentum are those within its PAW sphere, which misses much of a diffuse orbital and can take in some of a neighbour's. Places are in Å from the defect's middle. They and the axes are in the Cartesian frame of the primitive cell below. A small v is a vacancy.", "structure_in_HSE06": {"in_words": "One Si lies between the sites, with 2 N at 2.08 to 2.70 Å and 2 Si at 2.28 to 2.60 Å.", "atoms_as_element_x_y_z_spin": ["Si 0.00 0.00 0.00 0.65", "N 1.01 -1.83 0.00 0.02", "Si -1.98 -1.13 0.00 0.00"]}, "spin_on_all_atoms_by_element": {"HSE06": {"N": 0.29, "Si": 0.71}, "DD-PBE0": {"N": 0.29, "Si": 0.71}, "r²SCAN": {"N": 0.29, "Si": 0.7}, "PBEsol": {"N": 0.31, "Si": 0.69}}, "isotopes": {"²⁹Si": {"I": "1/2", "γ/2π_MHz/T": -8.465, "natural_abundance_percent": 4.6832, "tests_on_radicals": {"with s-like spin": {"all_electron_a_in_HSE06_MHz": -416, "VASP's_error_percent": {"HSE06": 1, "r²SCAN": -5, "PBEsol": 2}}, "with pure p spin": {"all_electron_a_in_HSE06_MHz": -145, "VASP's_error_percent": {"HSE06": 3, "r²SCAN": -15, "PBEsol": 8}}, "VASP's_error_in_b_in_HSE06_percent": -1}}, "¹⁴N": {"I": "1", "γ/2π_MHz/T": 3.078, "Q_barn": 0.02044, "natural_abundance_percent": 99.632, "tests_on_radicals": {"with s-like spin": {"all_electron_a_in_HSE06_MHz": 127, "VASP's_error_percent": {"HSE06": 2, "r²SCAN": 13, "PBEsol": 5}}, "with pure p spin": {"all_electron_a_in_HSE06_MHz": 26.2, "VASP's_error_percent": {"HSE06": 6, "r²SCAN": 67, "PBEsol": 22}}, "VASP's_error_in_b_in_HSE06_percent": 3}}}, "about_the_shells": "No symmetry was imposed on the runs. The approximate point group has those of the crystal's operations that keep the nearby atoms within 0.07 Å (0.2 Å in a flexible network, if its bonds match), and the main spins and their couplings within 15%, in HSE06 or on a mesh if one was run. Spins and tensors are averaged over it, since the supercell and its k-point often have less symmetry than the defect. Where they split like nuclei by more than that, the group found is too low. A shell is the nuclei of one element that lie about as far from the defect's middle and whose principal values match within about 5% of the largest, by symmetry or by chance. Its values are their mean, and its place, neighbours and axis are those of one of them. Only the defect's own atoms, those with the most spin and the most strongly coupled are given, and none that lies nearly as close to the defect's image in the next cell. The values are for one frozen structure, whose spin can be gathered on fewer atoms than ESR finds. A real centre that hops or tunnels between like distortions shows their average, and one on another of the host's sites may differ.", "approximate_point_group": "Cs", "shells": [{"nucleus": "²⁹Si", "count": 1, "role": "the defect's own and the one with the most spin in HSE06", "place_Å": "0.00 0.00 0.00", "neighbours": "1 N at 2.08 Å and 1 Si at 2.28 Å", "spin_on_each_atom": {"HSE06": 0.649, "DD-PBE0": 0.649, "r²SCAN": 0.65, "PBEsol": 0.606}, "spin_in_its_sphere_in_HSE06": {"s": 0.004, "p": 0.24, "d": 0.002}, "axial_b_MHz": {"HSE06": -81.3, "DD-PBE0": -81.3, "r²SCAN": -82.6, "PBEsol": -75.8}, "principal_values_in_HSE06_MHz": [-147, 101, 93.4], "axis_of_b_in_HSE06": "0.00 0.00 1.00"}, {"nucleus": "²⁹Si", "count": 1, "place_Å": "-1.98 -1.13 0.00", "from_the_nearest_atom_with_the_most_spin_Å": 2.28, "neighbours": "4 N at 1.83 to 1.84 Å and 1 Si at 2.28 Å", "spin_on_each_atom": {"HSE06": -0.002, "DD-PBE0": -0.002, "r²SCAN": -0.004, "PBEsol": 0.001}, "spin_in_its_sphere_in_HSE06": {"s": -0.002, "p": -0.005}, "isotropic_a_MHz": {"HSE06": 20.9, "DD-PBE0": 20.9, "r²SCAN": 17.8, "PBEsol": 21.0}, "axial_b_MHz": {"HSE06": 0.77, "DD-PBE0": 0.77, "r²SCAN": 0.82, "PBEsol": 0.51}, "principal_values_in_HSE06_MHz": [22.4, 20.2, 20.0], "axis_of_b_in_HSE06": "0.98 0.20 0.00"}, {"nucleus": "¹⁴N", "count": 2, "place_Å": "-1.44 -1.90 1.56", "from_the_nearest_atom_with_the_most_spin_Å": 2.85, "neighbours": "3 Si at 1.70 to 1.83 Å", "spin_on_each_atom": {"HSE06": 0.047, "DD-PBE0": 0.047, "r²SCAN": 0.049, "PBEsol": 0.049}, "spin_in_its_sphere_in_HSE06": {"s": 0.002, "p": 0.025}, "isotropic_a_MHz": {"HSE06": 6.08, "DD-PBE0": 6.07, "r²SCAN": 7.03, "PBEsol": 5.51}, "core's_part_of_a_in_HSE06_MHz": -2.02, "axial_b_MHz": {"HSE06": 2.23, "DD-PBE0": 2.24, "r²SCAN": 2.46, "PBEsol": 2.27}, "principal_values_in_HSE06_MHz": [10.5, 3.91, 3.78], "axis_of_b_in_HSE06": "0.55 0.81 -0.21", "quadrupole_coupling_eQVzz/h_MHz": {"HSE06": -2.16, "DD-PBE0": -2.17, "r²SCAN": -2.13, "PBEsol": -1.96}, "η_in_HSE06": 0.11}, {"nucleus": "²⁹Si", "count": 2, "place_Å": "0.21 -2.40 1.50", "from_the_nearest_atom_with_the_most_spin_Å": 2.84, "neighbours": "4 N at 1.72 to 1.80 Å", "spin_on_each_atom": {"HSE06": 0.018, "DD-PBE0": 0.018, "r²SCAN": 0.016, "PBEsol": 0.02}, "spin_in_its_sphere_in_HSE06": {"s": 0.001, "d": 0.003}, "isotropic_a_MHz": {"HSE06": -6.65, "DD-PBE0": -6.61, "r²SCAN": -6.94, "PBEsol": -8.6}, "axial_b_MHz": {"HSE06": -0.43, "DD-PBE0": -0.42, "r²SCAN": -0.43, "PBEsol": -0.63}, "principal_values_in_HSE06_MHz": [-7.51, -6.62, -5.83]}, {"nucleus": "¹⁴N", "count": 2, "place_Å": "2.56 0.14 1.47", "from_the_nearest_atom_with_the_most_spin_Å": 2.96, "neighbours": "3 Si at 1.73 to 1.75 Å", "spin_on_each_atom": {"HSE06": 0.028, "DD-PBE0": 0.028, "r²SCAN": 0.029, "PBEsol": 0.029}, "spin_in_its_sphere_in_HSE06": {"s": 0.001, "p": 0.012}, "isotropic_a_MHz": {"HSE06": 3.16, "DD-PBE0": 3.16, "r²SCAN": 3.66, "PBEsol": 2.69}, "core's_part_of_a_in_HSE06_MHz": -0.97, "axial_b_MHz": {"HSE06": 1.13, "DD-PBE0": 1.14, "r²SCAN": 1.29, "PBEsol": 1.13}, "principal_values_in_HSE06_MHz": [5.43, 2.04, 2.0], "axis_of_b_in_HSE06": "0.99 -0.07 0.13", "quadrupole_coupling_eQVzz/h_MHz": {"HSE06": -2.51, "DD-PBE0": -2.52, "r²SCAN": -2.47, "PBEsol": -2.29}, "η_in_HSE06": 0.03}, {"nucleus": "¹⁴N", "count": 2, "place_Å": "-1.01 2.52 -1.44", "from_the_nearest_atom_with_the_most_spin_Å": 3.07, "neighbours": "3 Si at 1.74 to 1.76 Å", "spin_on_each_atom": {"HSE06": 0.023, "DD-PBE0": 0.023, "r²SCAN": 0.023, "PBEsol": 0.025}, "spin_in_its_sphere_in_HSE06": {"s": 0.001, "p": 0.009}, "isotropic_a_MHz": {"HSE06": 3.61, "DD-PBE0": 3.6, "r²SCAN": 3.8, "PBEsol": 3.56}, "core's_part_of_a_in_HSE06_MHz": -0.73, "axial_b_MHz": {"HSE06": 0.88, "DD-PBE0": 0.89, "r²SCAN": 0.94, "PBEsol": 0.9}, "principal_values_in_HSE06_MHz": [5.38, 2.74, 2.71], "axis_of_b_in_HSE06": "-0.37 0.92 -0.11", "quadrupole_coupling_eQVzz/h_MHz": {"HSE06": -2.42, "DD-PBE0": -2.43, "r²SCAN": -2.38, "PBEsol": -2.23}, "η_in_HSE06": 0.03}, {"nucleus": "¹⁴N", "count": 1, "place_Å": "1.01 -1.83 0.00", "from_the_nearest_atom_with_the_most_spin_Å": 2.08, "neighbours": "4 Si at 1.80 to 2.08 Å", "spin_on_each_atom": {"HSE06": 0.022, "DD-PBE0": 0.022, "r²SCAN": 0.027, "PBEsol": 0.022}, "spin_in_its_sphere_in_HSE06": {"p": 0.002}, "isotropic_a_MHz": {"HSE06": -1.07, "DD-PBE0": -1.04, "r²SCAN": 1.19, "PBEsol": -1.26}, "core's_part_of_a_in_HSE06_MHz": -0.22, "axial_b_MHz": {"HSE06": 0.79, "DD-PBE0": 0.79, "r²SCAN": 0.63, "PBEsol": 0.75}, "principal_values_in_HSE06_MHz": [-1.93, -1.78, 0.51], "axis_of_b_in_HSE06": "0.00 0.00 1.00", "quadrupole_coupling_eQVzz/h_MHz": {"HSE06": -1.12, "DD-PBE0": -1.13, "r²SCAN": -1.03, "PBEsol": -1.03}, "η_in_HSE06": 0.04}, {"nucleus": "¹⁴N", "count": 1, "place_Å": "1.51 2.47 0.00", "from_the_nearest_atom_with_the_most_spin_Å": 2.89, "neighbours": "3 Si at 1.74 to 1.76 Å", "spin_on_each_atom": {"HSE06": -0.003, "DD-PBE0": -0.003, "r²SCAN": -0.005, "PBEsol": -0.001}, "spin_in_its_sphere_in_HSE06": {"p": -0.003}, "isotropic_a_MHz": {"HSE06": -1.11, "DD-PBE0": -1.12, "r²SCAN": -1.5, "PBEsol": -0.71}, "core's_part_of_a_in_HSE06_MHz": 0.24, "axial_b_MHz": {"HSE06": -0.17, "DD-PBE0": -0.17, "r²SCAN": -0.25, "PBEsol": -0.09}, "principal_values_in_HSE06_MHz": [-1.46, -1.04, -0.84], "axis_of_b_in_HSE06": "0.66 0.75 0.00", "quadrupole_coupling_eQVzz/h_MHz": {"HSE06": -2.73, "DD-PBE0": -2.74, "r²SCAN": -2.71, "PBEsol": -2.5}, "η_in_HSE06": 0.01}], "agreement_between_methods": {"about": "Each is against HSE06. The overlap is 1 − Σ|s − s′|/Σ(|s| + |s′|) over all atoms, and is 1 where their spins are the same. The counts and the mean are over the shells above that have a principal value of 5 MHz or more in HSE06, and the mean is of the changes' sizes, in the principal value whose axis lies nearest to that of HSE06's largest. DD-PBE0 has nearly HSE06's share of exact exchange in this host, so their agreement is little test.", "DD-PBE0": {"overlap_of_the_atoms'_spins": 1.0, "shells_with_the_same_sign_of_a": "6 of 6", "same_strongest_shell": true, "mean_change_in_the_largest_principal_value_percent": 1}, "r²SCAN": {"overlap_of_the_atoms'_spins": 0.98, "shells_with_the_same_sign_of_a": "5 of 6", "same_strongest_shell": true, "mean_change_in_the_largest_principal_value_percent": 14}, "PBEsol": {"overlap_of_the_atoms'_spins": 0.96, "shells_with_the_same_sign_of_a": "5 of 6", "same_strongest_shell": true, "mean_change_in_the_largest_principal_value_percent": 9}}, "host_crystal": {"space_group": "P6_3/m", "primitive_cell_Å": ["0.0000 0.0000 -2.9061", "3.8027 -6.5865 0.0000", "-7.6055 0.0000 0.0000"], "supercell_matrix": [[0, 2, 1], [0, 1, -1], [-4, -1, 0]], "nearest_image_Å": 13.2}, "run_times": ["a rough start in PBEsol or PBEsol+U, an HSE06 relaxation, and the couplings in HSE06 and then in the three other methods, in VASP (169 atoms): 3,334 s on 16 vCPUs (AMD EPYC)."]}